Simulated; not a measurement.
{"formula": "VCrB4", "space_group": "Immm", "property": "optical response and colour of a metal", "method": {"name": "r²SCAN", "program": "dft", "known_error": "In our tests on 21 metals, its reflectance near 633 nm missed the measured one by 4 percentage points in the median, but by 19 to 28 in copper, TiN and AuAl₂, and in an earlier test by 38 in VN."}, "notes": ["The spectrum is that of independent particles, without local fields or spin–orbit coupling. The free electrons' damping isn't calculated, but taken as 0.1 eV. The transitions between bands are smeared by 0.1 eV, and their lifetimes, which would smooth peaks and dips, are left out.", "A reflectance is a flat surface's at normal incidence, and the colour is that of its mirror reflection in daylight. They and ε are means over polarisations. The film is free-standing and has that mean ε, and the sunlight is AM1.5G. The sphere is far smaller than the wavelength, and a value for a range is a mean over photon energy.", "These are the figures of the magnetic order that is given, and can change much with that order. The plasma energy and colour can be far off if the moments are false.", "The lowest plasmon is taken as the first energy at which ε₁ rises through zero with an ε₂ under 2, or under 5 if that zero is sharp. The strongest peak of energy loss can lie far higher. Over 8 eV ε₁ often grazes zero, so the plasmon can be many eV wide, and another zero could have counted. Its energy hasn't been tested against measurement.", "The remaining notes are on the crystal's structure and ground state.", "r²SCAN puts the magnetic metals Cr, Fe and Co too low in energy beside many of their compounds, so one that has been made can seem unstable, most of all where that element is among its competing phases.", "r²SCAN can give a metal moments that are too large, or that the real one lacks, and can choose the wrong order."], "caution": "The crystal's structure or ground state is in some doubt; see the notes after the results.", "values": {"unscreened_plasma_energy_of_free_electrons_eV": 3.82, "least_unscreened_plasma_energy_over_polarisations_eV": 3.39, "polarisation_of_plasmon_and_onset": "along c", "lowest_plasmon_eV": 11.25, "interband_onset_eV": null, "reflectance_percent": {"450 nm": 50, "550 nm": 52, "633 nm": 53, "650 nm": 54}, "permittivity_at_633_nm": {"ε1": 0.76, "ε2": 20}, "interband_ε2": {"0.5 eV": 68, "0.75 eV": 57, "1 eV": 39, "1.25 eV": 30, "1.5 eV": 24, "2 eV": 20, "3 eV": 12, "5 eV": 8.3}, "colour_CIELAB": {"L*": 77, "a*": -1, "b*": 2, "C*": 3}, "sunlight_absorbed_by_an_opaque_piece_percent": 42, "daylight_through_a_10_nm_film_percent": 23, "width_of_hyperbolic_range_eV": 0.0, "absorption_of_a_small_sphere_in_water_um2_per_um3": {"400 to 700 nm": 15, "700 to 1350 nm": 5.2}, "mean_interband_ε2_from_800_to_2500_nm": 42}, "structure": {"cell": {"a": 2.969, "b": 5.124, "c": 6.21}, "sites": [["V", "2a", 0, 0, 0], ["Cr", "2c", 0.5, 0.5, 0], ["B", "8l", 0, 0.3334, 0.2496]], "relaxed_in": "r²SCAN", "starting_structure": "a calculated one from the Open Quantum Materials Database"}, "ground_state": {"method": "r²SCAN", "program": "dft", "energy_above_hull_meV_per_atom": 18, "magnetic_order": "antiferromagnetic", "kind_of_order_is_decided_in_this_method": false}, "notes_on_the_results": {"notes": ["The free electrons' plasma energy is 3.82 eV (4.0 along a, 3.4 along b and 4.1 along c). The plasmon is given for light polarised along c, where the crystal conducts best. That polarisation's ε₁ first rises through zero at 1.86 eV, but with an ε₂ of 20 that is too damped to count as a plasmon. The lowest zero that is sharp, or has little loss, is the plasmon at 11.25 eV.", "For light polarised along c, the ε₂ of the transitions between bands is already over 1 at 0.3 eV, the lowest energy that is looked at, so no onset is given. A clear window, in which it stays under 1 just above the plasmon, is looked for only where the plasmon lies under 5 eV.", "At 633 nm, by axis, ε is 0.94 + 21i along a, −0.34 + 20i along b and 1.7 + 20i along c.", "The absorption of a small sphere of it in water has no strong, clear peak between 0.5 and 5 eV, but rises to 49 μm² per μm³ by 5 eV. The sphere's plasmon needs ε₁ near −3.5 and a small ε₂.", "From 5.03 eV to 6.28 eV, ε₁ is negative for one polarisation and positive for another, and that is the widest of several such stretches. But to count as hyperbolic it has to be larger in size than ε₂ in both, and no such range is 0.05 eV wide. Within that stretch it comes nearest at 5.84 eV, where ε is 2.6 + 7.3i along a, 3.1 + 7.1i along b and −0.88 + 8.0i along c.", "The remaining notes are on the crystal's structure and ground state.", "Another structure of this formula, one from the Materials Project in space group P6/mmm, lies 18 meV per atom below the crystal.", "The magnetic order is undecided, since the lowest states are too close to rank with confidence."]}, "run_times": {"this_property": ["r²SCAN single point with independent-particle optics (12 atoms, 1,152 k-points, 576-point k-mesh for the optics, 97 bands, k·p interpolation between the k-points, spin-polarised): 43 s on 16 vCPUs (AMD EPYC)."]}}